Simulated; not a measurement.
{"film": "amorphous In–Ga oxide (In:Ga = 2:1)", "defect": "an oxygen vacancy", "method": "Plane-wave PAW DFT in VASP 6.6.1, with the potentials In_d, Ga_d_GW, Zn, O and H, at 450 eV, in a periodic amorphous cell of about 72 metal atoms, made self-consistent at the one k-point (¼, ¼, ¼). Each run begins with a rough one in PBEsol, which in a charged cell gives a BRMIX warning, as it starts from neutral atoms. Every run is a single point at a structure that r²SCAN relaxed in our DFT code, in a cell that a learned potential had quenched. A defect's structure is a minimum from a search about one site. It needn't be the lowest there, nor its charge the stable one. The cell has one defect for about 100 O, and a uniform background cancels any charge. Its O are matched to the perfect film's by the least movement, which also names any vacant site, and a distance from the defect is from the nearest of that site and its H. r²SCAN and LAK are meta-GGAs, and HSE06 is a screened hybrid. A hyperfine coupling, as ESR or ENDOR sees it, is between the cell's one unpaired electron and a nucleus, with the atoms at rest, scalar relativity and no spin–orbit coupling. It has an isotropic (Fermi contact) part and a dipolar one, and its principal values include both. The core's polarisation is included for O, and left out for the metals. The nuclear g-factors are 5.586 for ¹H, −0.758 for ¹⁷O, 1.231 for ¹¹⁵In, 1.344 for ⁶⁹Ga and 0.350 for ⁶⁷Zn, from PySCF's table. An atom's spin is that within its own sphere, so the atoms' spins add up to less than one, and H's small sphere holds only about 37% of a neutral H atom's. The spread is the share of the atoms over which the spin lies, by the participation ratio of their spins' sizes. The pattern's standard deviation is that in field of all the ESR lines together, resolved splittings included, from the couplings of all the cell's In, Ga and H, taken as those isotopes, over all directions, at a g of 2 and in a much greater field. It isn't one line's width, and where one nucleus gives most of it, ESR may see separate lines. In, Ga and Zn count as bonded to O within 2.65, 2.35 and 2.5 Å, and to H within 2.45, 2.2 and 2.25, and H to O within 1.3.", "film's_making": "The film is modelled by 8 cubic, periodic and stoichiometric cells of 180 atoms, with no surface and no hydrogen of their own. A learned potential cooled each from a melt, at 10 K/ps from 1,900 to 700 K, at no pressure. r²SCAN relaxed the cells to zero pressure, though a cube keeps a shear stress of about 1 GPa, and aged them: it put a vacancy (neutral, and +2) or a proton at each O, or a hydride beside each metal atom, relaxed, undid that and relaxed again, and kept any form that was over 0.04 eV lower with no O–O or metal–metal bond. A wider search can still find lower ones. A sputtered or ALD film isn't made so, and its structure may differ.", "known_errors": "Such a form is almost never the stable one, and many sites have none. Of about 2,100, 99% lay over the mean of the two neighbouring charges in HSE06, and a neutral H atom by 1.7 to 3.2 eV. In eight small radicals in r²SCAN, each element's largest principal values were on average within 3% of those of PySCF with all electrons. In another, whose spin lies in a p orbital of O, r²SCAN's isotropic part there was 50% too large, and HSE06's 4%. At a Zn with spin in its d shell, the core's term that is left out can exceed the isotropic coupling. In six defects' cells in r²SCAN, four k-points moved the largest isotropic coupling by at most 3%, though in three the gap closed, so a larger cell, which wasn't tried, might not hold the electron so. LAK's and HSE06's values are at r²SCAN's structure, and would differ at their own. No second code has repeated a film.", "lab_check": "Against the largest principal values at ten nuclei, of interstitial Zn in ZnSe, H in CaF₂, muonium in MgO and the radicals ZnH, GaO and InO, HSE06's median miss was 5%, with eight within 30%, which passes our bars of 15% and three quarters. r²SCAN's was 5%, and LAK's 6%. But the only Ga and In among them, in GaO and InO, were 46 and 68% too small in HSE06, 30 and 44% in r²SCAN, and 10 and 12% in LAK. We found no measured coupling of a vacancy, or in a film.", "series": "Hyperfine couplings: oxygen vacancies in amorphous In–Ga oxide (In:Ga = 2:1)", "cell": {"name": "cell 7, site 161", "atoms_with_no_defect": "In48 Ga24 O108", "side_Å": 13.21, "film's_density_g/cm³": 6.44}, "charge": "+1", "metals_about_the_vacant_site_in_the_perfect_film": "In3", "atoms_within_4_Å_of_the_defect_or_described_below,_by_their_numbers_in_this_cell,_xyz_in_Å": "the vacant site: 0.00 0.00 0.00; In 9: -0.82 -0.07 -1.69; In 35: 1.90 -0.79 -0.14; In 38: -0.35 0.50 2.25; O 171: 1.66 0.28 1.72; O 166: -1.21 1.96 -1.38; O 89: -2.04 -0.62 1.70; O 84: 1.82 -1.42 -2.14; O 161: -0.82 -3.03 -0.54; O 92: -1.05 2.50 1.72; O 167: -2.78 -0.95 -1.47; O 172: 1.60 -2.62 1.27; O 146: 3.10 1.12 -0.71; In 43: -2.55 -2.19 0.25; In 26: -0.33 3.40 -0.10; O 138: 0.09 0.05 -3.49; O 122: -0.14 -1.22 3.65; O 90: 1.97 3.27 0.84; In 3: -2.60 2.87 -2.74", "electrons": "one more than O²⁻, OH⁻, H⁻ and H₂ need", "spin's_spread": {"r²SCAN": 0.05, "LAK": 0.046, "HSE06": 0.042}, "atom_with_the_most_spin_in_its_sphere": {"r²SCAN": "In 9", "LAK": "In 9", "HSE06": "In 9"}, "nuclei,_which_are_any_H_and_the_atoms_with_the_most_spin_or_contact_density": [{"nucleus": "¹¹⁵In of atom 9", "neighbours": "O at 2.02, 2.09 and 2.16 Å; nearest metal In at 3.21 Å", "from_the_defect_Å": 1.88, "in_the_perfect_film": "O at 2.03, 2.05, 2.06 and 2.13 Å; nearest metal Ga at 3.28 Å", "moved_from_there_Å": 0.25, "spin_in_s,_p_and_d": {"r²SCAN": "0.095 0.076 0.005", "LAK": "0.102 0.085 0.002", "HSE06": "0.111 0.076 0.007"}, "isotropic_coupling_MHz": {"r²SCAN": 2916, "LAK": 2948, "HSE06": 3099}, "principal_values_MHz": {"r²SCAN": [2835, 2839, 3073], "LAK": [2859, 2865, 3120], "HSE06": [3012, 3016, 3268]}}, {"nucleus": "¹⁷O of atom 84", "neighbours_(and_how_many_O_each_metal_has)": "Ga at 1.97 Å (5 O), In at 2.09 Å (6 O), In at 2.10 Å (5 O)", "from_the_defect_Å": 3.15, "in_the_perfect_film": "Ga at 1.91 Å (5 O), In at 2.06 Å (6 O), In at 2.14 Å (6 O)", "moved_from_there_Å": 0.07, "spin_in_s,_p_and_d": {"r²SCAN": "0.006 0.067 0.000", "LAK": "0.006 0.070 0.000", "HSE06": "0.007 0.067 0.000"}, "isotropic_coupling_MHz": {"r²SCAN": -53.8, "LAK": -57.2, "HSE06": -55.6}, "principal_values_MHz": {"r²SCAN": [-40.7, -41.1, -79.5], "LAK": [-44.5, -44.9, -82.2], "HSE06": [-42.0, -42.6, -82.1]}}, {"nucleus": "¹¹⁵In of atom 35", "neighbours": "O at 2.08, 2.10, 2.16, 2.32 and 2.33 Å; nearest metal In at 3.21 Å", "from_the_defect_Å": 2.06, "in_the_perfect_film": "O at 2.06, 2.09, 2.14, 2.33, 2.34 and 2.34 Å; nearest metal In at 3.32 Å", "moved_from_there_Å": 0.04, "spin_in_s,_p_and_d": {"r²SCAN": "0.022 0.020 0.012", "LAK": "0.022 0.021 0.012", "HSE06": "0.025 0.021 0.012"}, "isotropic_coupling_MHz": {"r²SCAN": 634, "LAK": 581, "HSE06": 668}, "principal_values_MHz": {"r²SCAN": [603, 608, 692], "LAK": [547, 550, 645], "HSE06": [635, 638, 731]}}, {"nucleus": "¹⁷O of atom 166", "neighbours_(and_how_many_O_each_metal_has)": "In at 2.09 Å (3 O), In at 2.12 Å (6 O), In at 2.14 Å (5 O)", "from_the_defect_Å": 2.69, "in_the_perfect_film": "In at 2.06 Å (4 O), In at 2.06 Å (5 O), In at 2.12 Å (6 O)", "moved_from_there_Å": 0.22, "spin_in_s,_p_and_d": {"r²SCAN": "0.006 0.046 0.000", "LAK": "0.006 0.052 0.000", "HSE06": "0.007 0.044 0.000"}, "isotropic_coupling_MHz": {"r²SCAN": -55.0, "LAK": -56.0, "HSE06": -55.9}, "principal_values_MHz": {"r²SCAN": [-46.0, -46.4, -72.6], "LAK": [-46.9, -47.3, -73.9], "HSE06": [-46.8, -47.2, -73.6]}}, {"nucleus": "¹¹⁵In of atom 3", "neighbours": "O at 2.14, 2.15, 2.17, 2.19 and 2.21 Å; nearest metal Ga at 3.31 Å", "from_the_defect_Å": 4.74, "in_the_perfect_film": "O at 2.06, 2.11, 2.16, 2.21 and 2.24 Å; nearest metal Ga at 3.28 Å", "moved_from_there_Å": 0.14, "spin_in_s,_p_and_d": {"r²SCAN": "0.006 0.003 0.001", "LAK": "0.005 0.004 0.001", "HSE06": "0.005 0.003 0.001"}, "isotropic_coupling_MHz": {"r²SCAN": 168, "LAK": 142, "HSE06": 150}, "principal_values_MHz": {"r²SCAN": [164, 164, 175], "LAK": [138, 139, 151], "HSE06": [146, 146, 157]}}, {"nucleus": "¹¹⁵In of atom 38", "neighbours": "O at 2.09, 2.10, 2.10, 2.18 and 2.24 Å; nearest metal Ga at 3.06 Å", "from_the_defect_Å": 2.33, "in_the_perfect_film": "O at 2.14, 2.16, 2.17, 2.19, 2.23 and 2.32 Å; nearest metal Ga at 3.11 Å", "spin_in_s,_p_and_d": {"r²SCAN": "0.003 0.000 0.001", "LAK": "0.001 -0.001 0.001", "HSE06": "0.003 0.000 0.001"}, "isotropic_coupling_MHz": {"r²SCAN": 80.9, "LAK": 47.2, "HSE06": 72.3}, "principal_values_MHz": {"r²SCAN": [78.5, 79.2, 84.8], "LAK": [44.7, 46.0, 50.9], "HSE06": [69.6, 70.4, 77.1]}}], "ESR_pattern's_standard_deviation_mT": {"whole": {"r²SCAN": 307.3, "LAK": 309.1, "HSE06": 326.2}, "without_the_nucleus_that_adds_most": {"r²SCAN": 69.2, "LAK": 62.5, "HSE06": 71.6}}, "run_times": ["r²SCAN single point with spin, and hyperfine couplings, in VASP (179 atoms): 1,490 s on 16 vCPUs (Intel Xeon).", "LAK single point with spin, and hyperfine couplings, in VASP (179 atoms): 4,998 s on 16 vCPUs (AMD EPYC).", "HSE06 single point with spin, and hyperfine couplings, in VASP (179 atoms): 4,052 s on 32 vCPUs (AMD EPYC)."]}